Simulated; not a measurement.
{"formula": "Li4As2O7", "space_group": "P-1", "property": "lattice thermal conductivity", "of": {"temperature_K": 600}, "method": {"name": "the phonons' Boltzmann equation with three-phonon, four-phonon and isotope scattering, and wave-like tunnelling between branches, on forces from r²SCAN", "program": "The DFT code, phono3py 4.13 and FourPhonon 1.3, with our own scripts for the force constants", "known_error": "In our test of r²SCAN near 300 K on 7 crystals with such strongly damped phonons, it was typically a factor of 1.4 from the measured value, and mostly too low."}, "notes": ["The crystal is taken as perfectly ordered, and any mixing of its elements on one kind of site, as in a solid solution, would usually lower the conductivity, and greatly if their masses differ widely.", "The conductivity is a mean over directions, for the perfect lattice as it is at 0 K, whether or not that survives to this temperature.", "The force constants were fitted to the forces in 142 randomly displaced supercells, with Born charges found by perturbation theory with r²SCAN.", "The strongest bonds set the cubic forces' share, which says little of a loosely held atom.", "The carriers' medians are weighted by the heat that each mode carries, and that of the free path needn't be the product of the other two. These medians follow whichever modes still carry the heat, so more scattering can raise them.", "Branches are counted from the lowest at each wavevector.", "The phonons' mesh has 225 wavevectors, and a listed mode's share of the heat is that of all its equivalent wavevectors together. The modes nearest Γ also stand for the longer waves that the mesh misses, so their shares, and those of the lowest frequencies, depend on the mesh. The four-phonon rates are sampled at random, so the lifetime and share of a mode that is scattered mostly that way can be far off.", "Tunnelling between branches is in the conductivity, and is left out of the shares of the heat and of the medians.", "An element's sites are numbered in the order in which the structure lists them.", "Wavevectors q are in the reciprocal axes of the conventional cell.", "The remaining notes are on the crystal's structure and ground state.", "The gap in r²SCAN is typically 20 to 30% too narrow, by our tests."], "caution": "Some of these results are doubtful; see the notes after them.", "structure": {"cell": {"a": 5.272, "b": 7.855, "c": 8.142, "alpha": 63.48, "beta": 89.63, "gamma": 89.53}, "sites": [["Li", "2i", 0.1827, 0.3669, 0.0193], ["Li", "2i", 0.1898, 0.5245, 0.5963], ["Li", "2i", 0.3113, 0.2375, 0.4552], ["Li", "2i", 0.3145, 0.8173, 0.7463], ["As", "2i", 0.1821, 0.945, 0.3235], ["As", "2i", 0.3193, 0.6512, 0.1756], ["O", "2i", 0.1303, 0.052, 0.6528], ["O", "2i", 0.1786, 0.4944, 0.3702], ["O", "2i", 0.1923, 0.6374, 0.9935], ["O", "2i", 0.2459, 0.8821, 0.1443], ["O", "2i", 0.3108, 0.1618, 0.2495], ["O", "2i", 0.3234, 0.7793, 0.5123], ["O", "2i", 0.3682, 0.3776, 0.814]], "relaxed_in": "r²SCAN", "starting_structure": "a calculated one from the Materials Cloud three-dimensional crystals database, as copied in the data set Massive Atomic Diversity"}, "values": {"conductivity_W_per_m_K": 3.1, "conductivity_by_axis_W_per_m_K": {"a": 3.3, "b": 3.2, "c": 3.1}, "principal_conductivities_W_per_m_K": [2.5, 3.1, 3.6], "isotopically_pure_conductivity_W_per_m_K": 3.1, "conductivity_in_100_nm_grains_W_per_m_K": 2.5, "conductivity_by_axis_within_one_100_nm_grain_W_per_m_K": {"a": 2.6, "b": 2.6, "c": 2.5}, "frequency_below_which_heat_is_carried_in_100_nm_grains_cm-1": {"50%": 62, "90%": 263}, "percent_of_heat_by_the_lowest_three_branches_in_100_nm_grains": 66, "lattice_thermal_diffusivity_mm2_per_s": 0.97, "isochoric_heat_capacity_MJ_per_m3_K": 3.2, "heat_carriers": {"median_free_path_nm": 21, "median_speed_km_per_s": 2.9, "median_lifetime_ps": 6.2, "percent_of_heat_capacity_that_carries_half_the_heat": 0.44}, "frequency_below_which_heat_is_carried_cm-1": {"50%": 53, "90%": 230}, "percent_of_heat_by_frequency_cm-1": {"0 to 50": 46, "50 to 100": 32, "100 to 150": 6, "150 to 200": 3, "200 to 250": 4, "250 to 300": 3, "300 to 350": 1, "over 350": 4}, "percent_of_heat_by_branch": {"1": 26, "2": 32, "3": 16, "4": 3, "5": 2, "6": 2, "7 to 78": 19}, "modes_that_carry_the_most_heat": [{"branch": 2, "at": "q = (1/9, 0, 0)", "equivalent_wavevectors": 2, "frequency_cm-1": 23, "speed_km_per_s": 3.2, "lifetime_ps": 54, "percent_of_heat": 4.2}, {"branch": 1, "at": "q = (1/9, 0, 0)", "equivalent_wavevectors": 2, "frequency_cm-1": 19, "speed_km_per_s": 2.8, "lifetime_ps": 62, "percent_of_heat": 3.6}, {"branch": 2, "at": "q = (0, 0, 1/5)", "equivalent_wavevectors": 2, "frequency_cm-1": 31, "speed_km_per_s": 3.2, "lifetime_ps": 34, "percent_of_heat": 3.6}, {"branch": 1, "at": "q = (0, 1/5, 0)", "equivalent_wavevectors": 2, "frequency_cm-1": 27, "speed_km_per_s": 2.9, "lifetime_ps": 34, "percent_of_heat": 3.0}, {"branch": 3, "at": "q = (1/9, 0, 0)", "equivalent_wavevectors": 2, "frequency_cm-1": 38, "speed_km_per_s": 5.3, "lifetime_ps": 14, "percent_of_heat": 3.0}, {"branch": 1, "at": "q = (0, 0, 1/5)", "equivalent_wavevectors": 2, "frequency_cm-1": 26, "speed_km_per_s": 3.7, "lifetime_ps": 21, "percent_of_heat": 2.9}, {"branch": 2, "at": "q = (0, 1/5, 1/5)", "equivalent_wavevectors": 2, "frequency_cm-1": 30, "speed_km_per_s": 3.1, "lifetime_ps": 30, "percent_of_heat": 2.9}, {"branch": 2, "at": "q = (0, 1/5, 0)", "equivalent_wavevectors": 2, "frequency_cm-1": 33, "speed_km_per_s": 3.5, "lifetime_ps": 20, "percent_of_heat": 2.5}], "heat_capacity_weighted_anharmonic_linewidth_percent_of_frequency": 4.6, "that_linewidth_without_four_phonon_scattering_percent": 2.8, "cubic_forces_at_classical_thermal_displacements_percent_of_harmonic": 24, "four_phonon_percent_of_heat_carrying_phonons_scattering": 24, "tunnelling_percent_of_conductivity": 23}, "ground_state": {"method": "r²SCAN", "program": "dft", "energy_above_hull_meV_per_atom": 8, "magnetic_order": "none"}, "notes_on_the_results": {"notes": ["The direction of the lowest principal value lies 26° from the normal to a and b.", "The conductivity would be 31% higher without four-phonon scattering, and unchanged in the relaxation-time approximation.", "Our own correction for the longest sound waves, which phono3py's mesh samples poorly, gives 14% of the conductivity.", "The grains' walls are taken to scatter every phonon. The conductivity in grains includes 0.72 W/(m K) of tunnelling, which was calculated again with the walls' scattering added to the modes' widths. The values by axis within one grain include tunnelling.", "Tunnelling isn't calculated again for the mean values without four-phonon scattering and with one isotope of each element, but is held at 0.71 W/(m K).", "By the fitted force constants, the lowest optical mode at Γ is 95 cm⁻¹, with 53% of its kinetic energy on O (13% on O4 and 10% on O2) and 41% on As (39% on As2); and the lowest mode of the waves that double the cell, at q = (0, 1/2, 1/2), is 54 cm⁻¹, with 51% of its kinetic energy on As (35% on As1 and 17% on As2) and 42% on O. A mode can be low because its atoms are heavy, so these shares needn't show which atom is held most loosely.", "At 600 K its phonons are strongly damped. Heat then also shifts their frequencies, which is left out, and can change the value by a third or more.", "A separate calculation of its harmonic spectrum, by frozen waves, found no imaginary mode at its own wavevectors."]}, "run_times": {"this_property": ["Drawing of randomly displaced supercells: 7 s on 4 vCPUs (AMD EPYC).", "r²SCAN single point, 144 runs: from 5 s (78 atoms, 4 k-points) to 23 s (130 atoms, 2×2×2 k-mesh) on 16 vCPUs (AMD EPYC), summing to 25 min.", "r²SCAN single point, 2 runs (78 atoms, 3 k-points): 17 to 18 s each on 4 vCPUs (AMD EPYC).", "r²SCAN DFPT permittivity and Born charges with their ground state (26 atoms, 36 k-points, further k-points of its own for the field's response): 22 s on 16 vCPUs (AMD EPYC).", "phono3py and FourPhonon, phonon Boltzmann transport with three-phonon scattering and randomly sampled four-phonon processes, after a fit of force constants to given forces (26 atoms, 225 three-phonon q-points): 32 min on 16 vCPUs (AMD EPYC).", "Together these used 15 vCPU-hours."]}}